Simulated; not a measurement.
{"material": "amorphous Zr₅₈Pb₃₇Ba₅ oxide", "family": "optical oxide films and glasses", "design": {"base": "Zr", "second": "Ba", "second_percent": 5, "third": "Pb", "third_percent": 37, "fourth": null, "fourth_percent": 0}, "nominal_atomic_percent": {"Ba": 1.94, "O": 61.24, "Pb": 14.34, "Zr": 22.48}, "method": "One cell of this glass, which learned potentials quenched from the melt and DFT then relaxed. One cell's values scatter about the glass's. Springs kept the hot anions from pairing. So fast a quench leaves more disorder than a real glass has, and the composition may really crystallise or unmix. VASP then calculated the cells in r²SCAN+rVV10 at one k-point, without spin. A cell counts as relaxed if no force is over 0.15 eV/Å. A learned potential proposes how the ions follow a strain or a field, and directions in which it slides are pinned. That can leave one cell's modulus a fifth too high. The moduli are Voigt's averages, an upper bound. Neighbours are counted within 1.32 times the cation's usual distance to its three nearest anions, and their means are over the cations. The mean bond length averages each kind of bond's median. The formation energy is from the elements' crystals and molecules, whose runs had their own cutoff and k-meshes, with no correction. The electrons' responses are plain r²SCAN's. The spectrum is of independent electrons on a finer mesh, with the empty bands raised by HSE06's shift. Tauc's line is fitted where α is 30,000 to 200,000 per cm, and no gap is given where it ends well below the cells' lowest transitions. The index is at 633 nm, from ε∞ in a finite field, with that spectrum's dispersion.", "check_against_measurements": {"summary": "Against measurements on dense films and bulk glasses of oxides and oxynitrides, this method's mean error, and its root-mean-square error in a change, were: density 1% low and 5% (45 cases); Young's modulus 18% low and 21% (29 cases); index 1% high and 3% (34 cases); dielectric constant κ 3% low and 37% (76 cases); Tauc gap 13% low and 23% (31 cases, and 1 with no value). Over amorphous materials of all sorts, they were 1% high and 2% for 50 bond lengths, and 1% high and 13% for 53 coordination numbers. No formation energy or thermal conductivity was compared.", "properties": {"density": {"bar": "met", "least_change_taken_as_resolved": "12%"}, "Young's modulus": {"bar": "missed, with an error in a change of 21% (23% among films), against a bar of 11% and 64% for predicting no change", "least_change_taken_as_resolved": "26%"}, "refractive index": {"bar": "missed, with an error in a change of 4.1% among films, against a bar of 3.5% and 19% for predicting no change", "least_change_taken_as_resolved": "7%"}, "dielectric constant κ": {"bar": "missed, with an error in a change of 37% (45% among films), against a bar of 15% and 90% for predicting no change", "least_change_taken_as_resolved": "57%"}, "Tauc gap": {"bar": "missed, with an error in a change of 23%, against a bar of 9% and 39% for predicting no change", "least_change_taken_as_resolved": "26%"}, "mean bond length": {"bar": "missed, with an error in a change of 2.7% among films, against a bar of 2% and 22% for predicting no change", "least_change_taken_as_resolved": "4%"}, "mean coordination number": {"bar": "missed, with an error in a change of 13% (15% among films), against a bar of 10% and 69% for predicting no change", "least_change_taken_as_resolved": "17%"}}}, "known_limit": "In the comparison with measurements, five of nine films with much La or Zr had a calculated κ of 1.6 to 1.8 times the measured one, though two of LaLuO₃ had a third too little. So a rise in κ that comes from adding either may not be real.", "atoms_in_the_cell": {"Ba": 2, "O": 60, "Pb": 14, "Zr": 22}, "density_g_per_cm3": 6.485, "youngs_modulus_gpa": 70.352, "mean_coordination": 5.447, "mean_bond_length_angstrom": 2.236, "formation_energy_ev_per_atom": -2.908, "bulk_modulus_gpa": 60.552, "shear_modulus_gpa": 26.927, "failures": [], "structure_from_the_learned_potential": {"cubic_cell_side_angstrom": 11.662, "positions_angstrom": {"Ba": [[8.858, 4.934, 5.495], [8.765, 4.015, 10.356]], "O": [[8.101, 7.6, 3.054], [10.34, 7.856, 4.816], [0.212, 4.483, 0.328], [8.089, 2.084, 4.632], [4.31, 10.389, 2.746], [0.608, 3.557, 9.093], [4.054, 8.8, 5.196], [8.448, 8.618, 8.836], [8.146, 0.698, 2.382], [1.98, 8.472, 3.103], [2.92, 11.175, 5.998], [7.693, 2.726, 0.719], [11.082, 8.352, 1.825], [11.538, 4.75, 6.288], [3.223, 4.621, 1.763], [6.088, 6.36, 0.885], [2.8, 9.188, 8.121], [2.808, 5.745, 4.69], [4.616, 7.078, 3.016], [3.567, 2.061, 1.237], [1.214, 2.487, 5.356], [0.729, 5.971, 3.063], [6.158, 5.908, 4.737], [9.733, 10.037, 3.308], [4.228, 1.449, 9.829], [2.872, 0.928, 3.908], [6.732, 3.676, 6.476], [1.089, 9.343, 5.434], [4.951, 6.818, 7.205], [5.644, 3.94, 2.492], [1.875, 6.162, 8.618], [1.953, 1.699, 7.741], [0.282, 1.66, 1.552], [5.695, 8.721, 8.947], [7.219, 10.561, 4.334], [2.568, 4.186, 10.744], [10.788, 0.927, 4.491], [9.261, 10.73, 0.422], [10.472, 5.76, 9.301], [11.286, 8.577, 8.271], [1.794, 3.148, 3.027], [8.104, 4.617, 3.0], [9.131, 7.906, 11.468], [7.705, 7.672, 6.148], [6.007, 0.37, 0.775], [6.732, 2.858, 9.324], [0.272, 7.299, 10.806], [5.749, 1.52, 3.535], [1.642, 1.66, 11.008], [2.733, 7.2, 0.701], [10.77, 4.021, 3.692], [7.288, 0.761, 7.143], [9.28, 10.476, 5.882], [4.267, 2.93, 5.14], [4.801, 1.363, 7.104], [9.583, 1.549, 10.8], [0.978, 10.872, 3.223], [7.209, 5.697, 8.729], [7.207, 11.609, 9.979], [7.066, 9.597, 1.693]], "Pb": [[0.693, 7.044, 6.841], [4.949, 4.454, 0.257], [3.563, 7.499, 9.294], [5.473, 4.431, 8.1], [7.096, 9.336, 10.599], [1.19, 8.806, 0.465], [10.494, 5.508, 1.961], [4.612, 10.009, 7.046], [11.312, 0.36, 11.421], [4.852, 8.301, 1.081], [3.856, 0.208, 0.105], [11.461, 2.642, 7.218], [9.012, 11.073, 7.967], [0.996, 10.336, 7.449]], "Zr": [[4.454, 6.812, 5.204], [2.793, 10.195, 4.128], [6.182, 11.118, 2.659], [6.266, 1.986, 5.703], [0.771, 5.333, 10.086], [3.96, 2.816, 3.095], [6.688, 6.068, 2.826], [0.787, 1.25, 3.468], [8.555, 8.809, 4.782], [11.623, 9.011, 3.739], [7.361, 2.744, 2.669], [0.809, 4.432, 4.51], [3.001, 1.533, 5.985], [2.457, 2.54, 9.51], [2.611, 6.482, 2.584], [6.053, 1.161, 8.832], [8.033, 0.728, 0.183], [10.228, 7.668, 9.709], [8.997, 0.202, 4.295], [6.896, 7.456, 7.938], [9.066, 9.007, 1.499], [1.668, 3.188, 0.891]]}}, "structure_relaxed_by_dft": {"cubic_cell_side_angstrom": 11.629, "positions_angstrom": {"Ba": [[8.848, 4.936, 5.474], [8.771, 4.005, 10.331]], "O": [[8.094, 7.564, 3.044], [10.318, 7.828, 4.818], [0.211, 4.474, 0.334], [8.077, 2.091, 4.624], [4.3, 10.378, 2.732], [0.593, 3.539, 9.083], [4.053, 8.772, 5.179], [8.417, 8.621, 8.794], [8.14, 0.699, 2.38], [1.985, 8.473, 3.047], [2.903, 11.153, 5.987], [7.681, 2.723, 0.709], [11.042, 8.316, 1.809], [11.502, 4.759, 6.265], [3.219, 4.605, 1.76], [6.073, 6.364, 0.86], [2.783, 9.15, 8.09], [2.786, 5.712, 4.685], [4.59, 7.054, 3.001], [3.573, 2.061, 1.223], [1.203, 2.481, 5.344], [0.708, 6.002, 3.085], [6.146, 5.888, 4.711], [9.704, 10.0, 3.306], [4.218, 1.423, 9.805], [2.863, 0.939, 3.895], [6.729, 3.688, 6.481], [1.102, 9.298, 5.407], [4.938, 6.763, 7.188], [5.643, 3.944, 2.471], [1.879, 6.136, 8.591], [1.94, 1.71, 7.714], [0.275, 1.655, 1.553], [5.654, 8.72, 8.901], [7.193, 10.535, 4.336], [2.565, 4.173, 10.714], [10.766, 0.902, 4.534], [9.204, 10.676, 0.429], [10.444, 5.747, 9.232], [11.241, 8.577, 8.226], [1.792, 3.149, 3.015], [8.102, 4.605, 2.978], [9.079, 7.879, 11.416], [7.678, 7.622, 6.134], [6.006, 0.355, 0.767], [6.731, 2.842, 9.313], [0.252, 7.285, 10.761], [5.736, 1.522, 3.519], [1.633, 1.641, 10.975], [2.678, 7.13, 0.667], [10.764, 3.973, 3.658], [7.271, 0.762, 7.117], [9.252, 10.426, 5.884], [4.264, 2.942, 5.127], [4.784, 1.376, 7.092], [9.582, 1.539, 10.762], [0.966, 10.852, 3.223], [7.175, 5.7, 8.765], [7.206, 11.561, 9.944], [7.002, 9.526, 1.708]], "Pb": [[0.71, 7.046, 6.796], [4.944, 4.44, 0.221], [3.552, 7.47, 9.293], [5.445, 4.416, 8.108], [7.056, 9.31, 10.592], [1.196, 8.792, 0.462], [10.448, 5.495, 1.954], [4.609, 9.99, 7.036], [11.305, 0.33, 11.401], [4.828, 8.308, 1.081], [3.844, 0.188, 0.118], [11.393, 2.644, 7.208], [9.02, 11.012, 7.986], [0.983, 10.327, 7.42]], "Zr": [[4.437, 6.782, 5.189], [2.783, 10.186, 4.106], [6.17, 11.096, 2.66], [6.261, 1.998, 5.692], [0.77, 5.327, 10.059], [3.952, 2.828, 3.082], [6.667, 6.042, 2.8], [0.771, 1.266, 3.481], [8.531, 8.775, 4.782], [11.59, 8.983, 3.719], [7.355, 2.736, 2.659], [0.823, 4.437, 4.503], [2.997, 1.543, 5.972], [2.46, 2.528, 9.483], [2.594, 6.467, 2.557], [6.045, 1.148, 8.806], [8.031, 0.73, 0.168], [10.188, 7.648, 9.661], [8.973, 0.197, 4.302], [6.868, 7.437, 7.925], [9.026, 8.943, 1.501], [1.662, 3.172, 0.885]]}}, "run_times": ["melt and quench on the learned potential PET-MAD-S 1.6 (with VASP's single points, to correct its pressure), 6 runs (98 atoms): 7,021 to 8,003 s each on 4 vCPUs (Intel Xeon).", "r²SCAN+rVV10 relaxation in VASP, 6 runs (98 atoms): 350 to 2,526 s each on 16 vCPUs (AMD EPYC, Intel Xeon).", "r²SCAN response to a field in VASP, 4 runs (98 atoms): 1,719 to 8,062 s each on 16 vCPUs (AMD EPYC, Intel Xeon).", "r²SCAN response to a field in VASP (again, by damped steps, as the Born charges had missed their sum rule), 3 runs (98 atoms): 2,583 to 5,744 s each on 16 vCPUs (AMD EPYC, Intel Xeon).", "r²SCAN+rVV10 force constants in VASP, 4 runs (98 atoms): 762 to 1,137 s each on 16 vCPUs (AMD EPYC).", "r²SCAN+rVV10 elastic constants in VASP, 6 runs (98 atoms): 1,183 to 2,705 s each on 16 vCPUs (AMD EPYC, Intel Xeon).", "HSE06 levels in VASP, 4 runs (98 atoms): 408 to 468 s each on 16 vCPUs (AMD EPYC, Intel Xeon).", "r²SCAN optical spectrum in VASP, 4 runs (98 atoms): 883 to 1,866 s each on 16 vCPUs (AMD EPYC, Intel Xeon).", "r²SCAN response to a field in VASP (again, by damped steps, as the Born charges had missed their sum rule), with no result: 5,005 s on 16 vCPUs (AMD EPYC)."]}